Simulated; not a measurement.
{"step": "2 NH* → NH2* + N*", "face": "Co(0001)", "about": "Part of a network of reactions for the thermal atomic layer deposition of Co on itself. The slab was cut from the crystal at rev-vdW-DF2's lattice (a = 2.478, c = 4.003 Å), and is 6.0 Å thick, with its lowest 50% of atoms held. It's a magnet in rev-vdW-DF2, with up to 1.7 μB on an atom, and the learned potentials that proposed its structures take no spin. In rev-vdW-DF2's tests of this slab with Cl, CO and an adatom, a finer k-mesh than the energies' moved an energy of adsorption by up to 0.02 eV (1.2%), a wider cell (where the site was the same) by 0.01 eV (0.7%), and more held layers by 0.02 eV (0.9%), where the percentages are of those energies' mean size. r²SCAN+rVV10 makes the clean slab a stronger magnet than rev-vdW-DF2 does (1.80 μB an atom against 1.67), and can stand apart on it: counted from CH₄ and H₂, it puts a C atom 0.67 eV higher, against at most 0.13 on the pure metals without spin.", "method": "Plane-wave PAW DFT in our DFT code. rev-vdW-DF2 made the structures and vibrations, from starts that learned potentials proposed, and r²SCAN+rVV10, optB88-vdW and RPBE are single points on those structures. optB88-vdW is close kin to rev-vdW-DF2, so their agreement shows little, and RPBE has no dispersion, so it binds large fragments too weakly. A star marks what is adsorbed. Each fragment is alone in its cell on a clean face, where a film that grows is crowded and rough. Energies are electronic, with no zero-point energy unless they say so. The slab is Co64, with its lowest 32 atoms held, in a cell of 0.85 nm² by 22.5 Å, with a dipole correction. Its k-mesh is 2×2 shifted for structures and 3×3 shifted for energies, which are extrapolated from a Gaussian smearing of 0.2 eV. Each energy had a search for lower electronic states. rev-vdW-DF2's also tested for a magnet, and the other methods have spin only where it found one. Wavenumbers are with the slab held still, so by the reduced mass the stretch of a bond to one of its atoms is too low, by up to about half where that atom is much the lighter. Reactants and products are each at their lowest found, and apart, from runs that aren't among those timed here. Atoms count as bonded within 1.22 times the sum of their covalent radii plus 0.1 Å, and hollows of different stacking aren't told apart.", "search": "The learned potential PET-MAD began 18 scans and 40 guesses with the bonds half made, and refined the lowest, which it also tried at 24 other places. Another learned potential climbed from 32 copies of the lowest tops. DFT tried 2 of the lowest paths, and a lower one may exist. Moves between sites and conformers are taken to be faster than the step. One calculator jumped between all these structures, which is the likely cause of any warning on its trajectory's energy.", "known_errors": ["Against 15 barriers of small molecules on Ru, Rh, Ir and NiAl, derived from measurements (three are those of functionals that match molecular beams, one of them RPBE), the mean absolute error was 0.41 eV (46% of the mean size) in rev-vdW-DF2, 0.50 (55%) in r²SCAN+rVV10, 0.35 (39%) in optB88-vdW and 0.16 (18%) in RPBE. On average rev-vdW-DF2 put the 7 from the gas 0.56 eV (77%) too low, the 5 splittings on the surface 0.29 eV (31%) too low and the 3 recombinations 0.28 eV (22%) too high. In rev-vdW-DF2, 29 differences between them of over 0.2 eV (0.87 on average) were 58% off, and 86% had the right sign. So rev-vdW-DF2 missed our pass mark (0.2 eV and 25%, with differences under 50% off and 85% right in sign). RPBE met it. Trends between faces are barely tested. No measured case had a halogen, a precursor or a large ligand, or was on Mo or a silicide.", "A random 162 steps were searched again on PET-MAD alone, about three times as hard and from another seed. In rev-vdW-DF2 its top was over 0.1 eV lower (about 14% of a typical barrier) in 24, and that much higher in 11. Only 10 of the lower ones were converged saddles that lead to the products, and those were at most 0.5 eV lower.", "As a test of the program alone, VASP made r²SCAN+rVV10 single points on the same structures for 1099 steps of smaller fragments without spin. Its barriers differed from our DFT code's by a mean 0.004 eV (0.6% of their mean size), and by at most 0.03."], "outcome": "The top is a saddle that was converged on DFT's forces, with a negative curvature along its mode. DFT relaxations from its two sides gave the structures before and after it. Those could stop at 0.05 eV/Å, so either may be a shelf and no true minimum.", "top_above_the_reactants_eV": {"rev-vdW-DF2": 1.6, "r²SCAN+rVV10": 1.65, "optB88-vdW": 1.66, "RPBE": 1.63, "range": "0.06 eV, 4% of their mean size (0.06 eV without RPBE)"}, "reaction_energy_eV": {"rev-vdW-DF2": 0.54, "r²SCAN+rVV10": 0.69, "optB88-vdW": 0.52, "RPBE": 0.49, "range": "0.20 eV, 36% of their mean size (0.17 eV without RPBE)", "signs": "agree"}, "rates": {"about": "By transition-state theory, at kT/h over the highest in free energy of the top and the two sides, with no tunnelling, diffusion or count of equivalent paths. Where two fragments meet, a constant is per site, and is to be multiplied by both coverages. The adsorbate's atoms vibrate harmonically on a rigid slab, with imaginary modes and those under 50 cm⁻¹ raised to that, which understates the entropy of what is loosely bound.", "°C": [200, 300, 400], "forward": {"rev-vdW-DF2_zero_point_change_to_the_top_eV": -0.15, "rev-vdW-DF2_prefactor_over_the_top_at_300_°C_per_s": "1.2e+13", "log10_rate_constant_per_s": {"rev-vdW-DF2": [-2.4, 0.3, 2.3], "r²SCAN+rVV10": [-3.0, -0.1, 1.9], "optB88-vdW": [-3.0, -0.2, 1.8], "RPBE": [-2.8, 0.1, 2.0], "range": [0.6, 0.5, 0.5], "range_without_RPBE": [0.6, 0.5, 0.5]}}, "backward": {"rev-vdW-DF2_zero_point_change_to_the_top_eV": -0.18, "rev-vdW-DF2_prefactor_over_the_top_at_300_°C_per_s": "4.5e+12", "log10_rate_constant_per_s": {"rev-vdW-DF2": [3.1, 4.8, 6.0], "r²SCAN+rVV10": [4.2, 5.7, 6.8], "optB88-vdW": [2.4, 4.2, 5.5], "RPBE": [2.3, 4.2, 5.5], "range": [1.9, 1.5, 1.3], "range_without_RPBE": [1.8, 1.5, 1.3]}}}, "in_rev-vdW-DF2": {"apart": {"NH*": "N to 3 Co", "NH2*": "N to 2 Co", "N*": "N to 3 Co"}, "along_the_path": {"before": {"eV_against_the_top_on_the_structures_mesh": -1.42, "parting_N3–H4_Å": 1.03, "forming_N1–H4_Å": 2.96, "bonded": "N to 3 Co (×2)"}, "top": {"eV_against_the_top_on_the_structures_mesh": 0.0, "parting_N3–H4_Å": 1.3, "forming_N1–H4_Å": 1.37, "bonded": "N to 3 Co (×2); H to 1 Co"}, "after": {"eV_against_the_top_on_the_structures_mesh": -1.05, "parting_N3–H4_Å": 2.72, "forming_N1–H4_Å": 1.03, "bonded": "N to 2 Co; N to 3 Co"}}, "at_the_top": {"bonds_to_the_slab_Å": {"N1–Co(s)": [1.91, 1.96, 2.01], "N3–Co(s)": [1.79, 1.8, 1.89], "H4–Co(s)": [1.84]}, "own_bonds_Å": {"N1–H2": 1.03, "N3–H4": 1.3}, "bader_charge_e": -1.32, "bader_charges_e": {"N1": -1.16, "H2": 0.39, "N3": -0.99, "H4": 0.44}, "work_function_eV": {"clean": 5.21, "with_it": 4.89}, "d_band_centre_of_the_bonded_atoms_when_clean_eV": -1.39, "moment_of_the_cell_μB": {"clean": 106.89, "with_it": 104.37}, "largest_move_of_a_slab_atom_Å": 0.13, "wavenumbers_cm-1": "1647i 308 331 411 448 489 529 629 705 908 1499 3334", "structure_Å": "N1 0.00 0.00 1.36; H2 -0.35 -0.29 2.28; N3 1.25 2.19 1.12; H4 0.68 1.15 1.65; Co(s) -1.31 -0.66 0.06; Co(s) -0.15 1.52 0.05; Co(s) 1.23 -0.73 0.09; Co(s) 2.49 1.47 0.03; Co(s) 1.18 3.66 0.09"}}, "doubts": ["Some of these results are doubtful; see the notes after them."], "notes_on_the_results": {"doubts": ["The top changes the cell's moment by -2.5 μB in rev-vdW-DF2, but by -0.5 in r²SCAN+rVV10, so their magnetic states may differ."]}, "run_times": ["a search for a fragment's poses with the learned potential PET-MAD (66 atoms): 91 s on 16 vCPUs (Intel Xeon).", "a search for a step's saddles with the learned potential PET-MAD (68 atoms): 1,564 s on 16 vCPUs (AMD EPYC 9755).", "rev-vdW-DF2 search for a saddle and its ends in our DFT code, with the learned potential PET-MAD choosing the steps (68 atoms): 1,694 s on 16 vCPUs (AMD EPYC 9755).", "rev-vdW-DF2 relaxation of a slab in our DFT code (64 atoms): 82 s on 16 vCPUs (Intel Xeon).", "rev-vdW-DF2 single point on a slab in our DFT code, with a search for lower electronic states, 3 runs (64 to 68 atoms): 138 to 325 s each on 16 vCPUs (AMD EPYC 9755, Intel Xeon).", "r²SCAN+rVV10 single point on a slab in our DFT code, with a search for lower electronic states, 2 runs (64 to 68 atoms): 241 to 548 s each on 16 vCPUs (AMD EPYC, AMD EPYC 9755).", "optB88-vdW single point on a slab in our DFT code, with a search for lower electronic states, 2 runs (64 to 68 atoms): 277 to 416 s each on 16 vCPUs (AMD EPYC 9755, Intel Xeon).", "RPBE single point on a slab in our DFT code, with a search for lower electronic states, 2 runs (64 to 68 atoms): 124 to 260 s each on 16 vCPUs (AMD EPYC, AMD EPYC 9755).", "searches for saddles and their ends with a learned potential, and not DFT (68 atoms): 11 s on one shared H100.", "rev-vdW-DF2 force constants of an adsorbate by finite differences in our DFT code (68 atoms): 891 s on 16 vCPUs (AMD EPYC 9755)."]}